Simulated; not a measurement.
{"formula": "Li4Ce3USe8", "space_group": "R-3m", "property": "magnetic ground state among collinear orders", "method": {"name": "r²SCAN", "program": "dft", "known_error": "On compounds of Ce, Yb and the actinides in our tests, it told rightly whether a magnet has a net moment or is an antiferromagnet in 29 of 41, and gave moments to 30 of 43 that have no magnetic order. Its competing phases and elements may have used any of our builds. Put on one zero, their energies agreed within 0.13 meV per atom in nine of ten, but about one magnetic run in fifty ended in another state."}, "notes": ["The moments are spins alone, and a site's is that within a sphere whose radius is about 0.4 of its atom's shortest bond.", "The values with spin–orbit coupling rest on a further run, with no atom moved and the spins started along c. All the others leave it out. A small change in Ce's spin doesn't show that the coupling matters little.", "r²SCAN leaves the 4f electron of trivalent Ce at the Fermi level, which can make an insulator a metal. A partly filled 4f shell has several states in r²SCAN, and a calculation can end in one that is up to 0.1 eV per atom above the lowest.", "A partly filled 5f shell has several states in r²SCAN, and a calculation can end in one that is up to 0.1 eV per atom above the lowest, with another gap and another ranking of the magnetic orders.", "The moments on uranium are the spins alone, without the orbital moment, which opposes the spin and is usually as large or larger. The real moments on uranium, and their order, may be quite different, or they may vanish.", "r²SCAN puts the filled 5f levels of uranium too high and the empty ones too low, so the real gap may be much wider than r²SCAN's.", "The ground state's two gaps alone don't show whether spin–orbit coupling has inverted the bands.", "With spin–orbit coupling a gap in r²SCAN is usually too narrow, unless the bands are inverted, so it needn't be nearer the real one than the gap without.", "The moment on Ce is the spin alone, without the orbital moment, which opposes the spin and is usually larger."], "caution": "Some of these results are doubtful; see the notes after them.", "values": {"magnetic_order": "ferromagnetic", "kind_of_order_is_decided_in_this_method": false, "net_moment_μB_per_formula_unit": 6.0, "magnetisation_T": 0.17, "site_moments_μB": {"Ce": 1.03, "U": 2.62}, "with_spin_orbit": {"sizes_of_spin_moments_μB": {"Ce": 1.03, "U": 2.48}, "net_spin_moment_μB_per_formula_unit": 5.86}, "without_it_on_the_same_k_points": {"sizes_of_spin_moments_μB": {"Ce": 1.03, "U": 2.62}, "net_spin_moment_μB_per_formula_unit": 6.0}}, "structure": {"cell": {"a": 8.466, "c": 19.565}, "sites": [["Li", "3a", 0, 0, 0], ["Li", "9e", 0.5, 0, 0], ["Ce", "9d", 0.5, 0, 0.5], ["U", "3b", 0, 0, 0.5], ["Se", "6c", 0, 0, 0.253], ["Se", "18h", 0.1651, 0.8349, 0.5859]], "relaxed_in": "r²SCAN", "starting_structure": "a calculated one from the Alexandria database"}, "ground_state": {"method": "r²SCAN", "program": "dft", "energy_above_hull_meV_per_atom": 9}, "notes_on_the_results": {"notes": ["By their coarse meshes of k-points, the list's energies can be several meV off.", "The magnetic order is undecided, since the lowest states are too close to rank with confidence. One of them has opposed spins and no net moment, and the values are for another.", "This is the lowest state found from nine collinear starts. The list's distances and energies, per Ce or U atom, are from rougher runs with fewer k-points, on the structure relaxed from parallel spins. With the full k-points, and relaxed only where that promised a gain, the best other state of short period (spins opposed in none of the Ce–Ce pairs at 4.23 Å, all at 6.96 Å and none of Ce–U at 4.23 Å) lies 0.1 meV per Ce or U atom higher. An order that turns over less often, as with two layers up and two down, or unevenly, as with one spin in four, lies closer to parallel spins, at +0.1 meV per Ce or U atom with the full k-points, but isn't counted as the best other state. The gap depends on the order: in r²SCAN and on the same k-points, another state, with opposed spins and no net moment, has a gap that is 0.10 eV wider. The list leaves out further states, from +9.6 up."]}}